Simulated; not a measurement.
{"series": "dissociative adsorption, as the crystal changes (reaction: Te(C₂H₅)₂(g) → TeC₂H₅* + C₂H₅*; face: (110); cover of the other sites: none; site: two bonded surface atoms)", "what_changes": "the crystal", "about": "These values are gathered from the members' own records, and the series may have further members that aren't given here. A pair of members is compared in the methods that have both. The methods disagree on it if two put it in opposite orders, each by more than any stated margin, and it's otherwise too close to tell if one is within that margin. Signs are counted likewise. A percentage is null where the mean size is within the margin. Agreement between methods doesn't show that they're right.", "quantities": [{"quantity": "the barrier from the lowest earlier minimum on the surface to the saddle, in eV", "methods_and_checks": ["Plane-wave PAW DFT on slabs in the DFT code, with no zero-point terms. A learned potential proposed the structures, r²SCAN+rVV10 converged them, and any other method is a single point on those. This sort of step missed our check against measurements. Against 3 measured activation energies of hydrides' and HCl's sticking on Si(001) and Ge(001), with zero-point terms added and the lowest of our mechanisms for each, r²SCAN+rVV10 was off by 0.33 eV on average (98% of their mean size), and too low in each. On the same structures the error was 0.26 eV (77%) in HSE06-D3(BJ), 0.21 eV (62%) in rev-vdW-DF2, 0.19 eV (57%) in RPBE. An apparent activation energy of sticking is only a rough measure of the saddle's energy from the gas. RPBE has no dispersion term, so can put a state that dispersion binds, as it does a large adsorbed molecule, far too high. The methods' agreement is therefore also counted without it."], "members": [{"member": "GaAs, at two bonded surface atoms (bare Ga and bare As)", "r²SCAN+rVV10": 1.86, "HSE06-D3(BJ)": 1.98, "rev-vdW-DF2": 1.69, "RPBE": 1.7, "ωB97M-V": 2.3}, {"member": "GaSb, at two bonded surface atoms (bare Ga and bare Sb)", "note": "Its reaction energy is for the product in which TeC₂H₅ goes to the Ga atom and C₂H₅ to the Sb atom, and its other values are for a path on which TeC₂H₅ goes to the Sb atom and C₂H₅ to the Ga atom.", "r²SCAN+rVV10": 1.65, "HSE06-D3(BJ)": 1.88, "rev-vdW-DF2": 1.5, "RPBE": 1.66}, {"member": "InAs, at two bonded surface atoms (bare In and bare As)", "r²SCAN+rVV10": 1.84, "HSE06-D3(BJ)": 1.99, "rev-vdW-DF2": 1.68, "RPBE": 1.56, "ωB97M-V": 2.29}], "agreement": {"margin": 0.03, "all methods but RPBE": {"on_each_member's_sign": {"agree": 3, "disagree": 0}, "on_each_pair's_order": {"agree": 2, "disagree": 0, "too_close_to_tell": 1}}, "all methods": {"on_each_member's_sign": {"agree": 3, "disagree": 0}, "on_each_pair's_order": {"agree": 1, "disagree": 1, "too_close_to_tell": 1}}, "HSE06-D3(BJ) against r²SCAN+rVV10": {"on_each_member's_sign": {"agree": 3, "disagree": 0}, "on_each_pair's_order": {"agree": 2, "disagree": 0, "too_close_to_tell": 1}, "mean_difference": 0.167, "mean_absolute_difference_as_percent_of_the_mean_size": 9.3, "mean_absolute_difference_in_changes_between_members_as_percent_of_their_mean_size": 52.4}, "rev-vdW-DF2 against r²SCAN+rVV10": {"on_each_member's_sign": {"agree": 3, "disagree": 0}, "on_each_pair's_order": {"agree": 2, "disagree": 0, "too_close_to_tell": 1}, "mean_difference": -0.16, "mean_absolute_difference_as_percent_of_the_mean_size": 9.0, "mean_absolute_difference_in_changes_between_members_as_percent_of_their_mean_size": 9.5}, "ωB97M-V against r²SCAN+rVV10": {"on_each_member's_sign": {"agree": 2, "disagree": 0}, "on_each_pair's_order": {"agree": 0, "disagree": 0, "too_close_to_tell": 1}, "mean_difference": 0.445, "mean_absolute_difference_as_percent_of_the_mean_size": 24.1, "mean_absolute_difference_in_changes_between_members_as_percent_of_their_mean_size": null}, "RPBE against r²SCAN+rVV10": {"on_each_member's_sign": {"agree": 3, "disagree": 0}, "on_each_pair's_order": {"agree": 1, "disagree": 1, "too_close_to_tell": 1}, "mean_difference": -0.143, "mean_absolute_difference_as_percent_of_the_mean_size": 8.4, "mean_absolute_difference_in_changes_between_members_as_percent_of_their_mean_size": 138.1}}}, {"quantity": "the largest rise on the whole way from the reactants to the products, any desorption included, in eV", "methods_and_checks": ["Plane-wave PAW DFT on slabs in the DFT code, with no zero-point terms. A learned potential proposed the structures, r²SCAN+rVV10 converged them, and any other method is a single point on those. This sort of step missed our check against measurements. Against 3 measured activation energies of hydrides' and HCl's sticking on Si(001) and Ge(001), with zero-point terms added and the lowest of our mechanisms for each, r²SCAN+rVV10 was off by 0.33 eV on average (98% of their mean size), and too low in each. On the same structures the error was 0.26 eV (77%) in HSE06-D3(BJ), 0.21 eV (62%) in rev-vdW-DF2, 0.19 eV (57%) in RPBE. An apparent activation energy of sticking is only a rough measure of the saddle's energy from the gas. RPBE has no dispersion term, so can put a state that dispersion binds, as it does a large adsorbed molecule, far too high. The methods' agreement is therefore also counted without it."], "members": [{"member": "GaAs, at two bonded surface atoms (bare Ga and bare As)", "r²SCAN+rVV10": 1.86, "HSE06-D3(BJ)": 1.98, "rev-vdW-DF2": 1.69, "RPBE": 1.7, "ωB97M-V": 2.3}, {"member": "GaSb, at two bonded surface atoms (bare Ga and bare Sb)", "note": "Its reaction energy is for the product in which TeC₂H₅ goes to the Ga atom and C₂H₅ to the Sb atom, and its other values are for a path on which TeC₂H₅ goes to the Sb atom and C₂H₅ to the Ga atom.", "r²SCAN+rVV10": 1.65, "HSE06-D3(BJ)": 1.88, "rev-vdW-DF2": 1.5, "RPBE": 1.66}, {"member": "InAs, at two bonded surface atoms (bare In and bare As)", "r²SCAN+rVV10": 1.84, "HSE06-D3(BJ)": 1.99, "rev-vdW-DF2": 1.68, "RPBE": 1.56, "ωB97M-V": 2.29}], "agreement": {"margin": 0.03, "all methods but RPBE": {"on_each_member's_sign": {"agree": 3, "disagree": 0}, "on_each_pair's_order": {"agree": 2, "disagree": 0, "too_close_to_tell": 1}}, "all methods": {"on_each_member's_sign": {"agree": 3, "disagree": 0}, "on_each_pair's_order": {"agree": 1, "disagree": 1, "too_close_to_tell": 1}}, "HSE06-D3(BJ) against r²SCAN+rVV10": {"on_each_member's_sign": {"agree": 3, "disagree": 0}, "on_each_pair's_order": {"agree": 2, "disagree": 0, "too_close_to_tell": 1}, "mean_difference": 0.167, "mean_absolute_difference_as_percent_of_the_mean_size": 9.3, "mean_absolute_difference_in_changes_between_members_as_percent_of_their_mean_size": 52.4}, "rev-vdW-DF2 against r²SCAN+rVV10": {"on_each_member's_sign": {"agree": 3, "disagree": 0}, "on_each_pair's_order": {"agree": 2, "disagree": 0, "too_close_to_tell": 1}, "mean_difference": -0.16, "mean_absolute_difference_as_percent_of_the_mean_size": 9.0, "mean_absolute_difference_in_changes_between_members_as_percent_of_their_mean_size": 9.5}, "ωB97M-V against r²SCAN+rVV10": {"on_each_member's_sign": {"agree": 2, "disagree": 0}, "on_each_pair's_order": {"agree": 0, "disagree": 0, "too_close_to_tell": 1}, "mean_difference": 0.445, "mean_absolute_difference_as_percent_of_the_mean_size": 24.1, "mean_absolute_difference_in_changes_between_members_as_percent_of_their_mean_size": null}, "RPBE against r²SCAN+rVV10": {"on_each_member's_sign": {"agree": 3, "disagree": 0}, "on_each_pair's_order": {"agree": 1, "disagree": 1, "too_close_to_tell": 1}, "mean_difference": -0.143, "mean_absolute_difference_as_percent_of_the_mean_size": 8.4, "mean_absolute_difference_in_changes_between_members_as_percent_of_their_mean_size": 138.1}}}, {"quantity": "the saddle's energy from the gas, in eV", "methods_and_checks": ["Plane-wave PAW DFT on slabs in the DFT code, with no zero-point terms. A learned potential proposed the structures, r²SCAN+rVV10 converged them, and any other method is a single point on those. This sort of step missed our check against measurements. Against 3 measured activation energies of hydrides' and HCl's sticking on Si(001) and Ge(001), with zero-point terms added and the lowest of our mechanisms for each, r²SCAN+rVV10 was off by 0.33 eV on average (98% of their mean size), and too low in each. On the same structures the error was 0.26 eV (77%) in HSE06-D3(BJ), 0.21 eV (62%) in rev-vdW-DF2, 0.19 eV (57%) in RPBE. An apparent activation energy of sticking is only a rough measure of the saddle's energy from the gas. RPBE has no dispersion term, so can put a state that dispersion binds, as it does a large adsorbed molecule, far too high. The methods' agreement is therefore also counted without it."], "members": [{"member": "GaAs, at two bonded surface atoms (bare Ga and bare As)", "r²SCAN+rVV10": 0.45, "HSE06-D3(BJ)": 0.33, "rev-vdW-DF2": 0.46, "RPBE": 1.41, "ωB97M-V": 0.89}, {"member": "GaSb, at two bonded surface atoms (bare Ga and bare Sb)", "note": "Its reaction energy is for the product in which TeC₂H₅ goes to the Ga atom and C₂H₅ to the Sb atom, and its other values are for a path on which TeC₂H₅ goes to the Sb atom and C₂H₅ to the Ga atom.", "r²SCAN+rVV10": 0.28, "HSE06-D3(BJ)": 0.24, "rev-vdW-DF2": 0.3, "RPBE": 1.35}, {"member": "InAs, at two bonded surface atoms (bare In and bare As)", "r²SCAN+rVV10": 0.47, "HSE06-D3(BJ)": 0.38, "rev-vdW-DF2": 0.48, "RPBE": 1.36, "ωB97M-V": 0.91}], "agreement": {"margin": 0.03, "all methods but RPBE": {"on_each_member's_sign": {"agree": 3, "disagree": 0}, "on_each_pair's_order": {"agree": 2, "disagree": 0, "too_close_to_tell": 1}}, "all methods": {"on_each_member's_sign": {"agree": 3, "disagree": 0}, "on_each_pair's_order": {"agree": 1, "disagree": 1, "too_close_to_tell": 1}}, "HSE06-D3(BJ) against r²SCAN+rVV10": {"on_each_member's_sign": {"agree": 3, "disagree": 0}, "on_each_pair's_order": {"agree": 2, "disagree": 0, "too_close_to_tell": 1}, "mean_difference": -0.0833, "mean_absolute_difference_as_percent_of_the_mean_size": 20.8, "mean_absolute_difference_in_changes_between_members_as_percent_of_their_mean_size": 42.1}, "rev-vdW-DF2 against r²SCAN+rVV10": {"on_each_member's_sign": {"agree": 3, "disagree": 0}, "on_each_pair's_order": {"agree": 2, "disagree": 0, "too_close_to_tell": 1}, "mean_difference": 0.0133, "mean_absolute_difference_as_percent_of_the_mean_size": 3.3, "mean_absolute_difference_in_changes_between_members_as_percent_of_their_mean_size": 5.3}, "ωB97M-V against r²SCAN+rVV10": {"on_each_member's_sign": {"agree": 2, "disagree": 0}, "on_each_pair's_order": {"agree": 0, "disagree": 0, "too_close_to_tell": 1}, "mean_difference": 0.44, "mean_absolute_difference_as_percent_of_the_mean_size": 95.7, "mean_absolute_difference_in_changes_between_members_as_percent_of_their_mean_size": null}, "RPBE against r²SCAN+rVV10": {"on_each_member's_sign": {"agree": 3, "disagree": 0}, "on_each_pair's_order": {"agree": 1, "disagree": 0, "too_close_to_tell": 2}, "mean_difference": 0.973, "mean_absolute_difference_as_percent_of_the_mean_size": 243.3, "mean_absolute_difference_in_changes_between_members_as_percent_of_their_mean_size": 94.7}}}, {"quantity": "the adsorption energy, in eV", "methods_and_checks": ["Plane-wave PAW DFT on slabs in the DFT code, with no zero-point terms. A learned potential proposed the structures, r²SCAN+rVV10 converged them, and any other method is a single point on those. This sort of step missed our check against measurements. Against 3 measured activation energies of hydrides' and HCl's sticking on Si(001) and Ge(001), with zero-point terms added and the lowest of our mechanisms for each, r²SCAN+rVV10 was off by 0.33 eV on average (98% of their mean size), and too low in each. On the same structures the error was 0.26 eV (77%) in HSE06-D3(BJ), 0.21 eV (62%) in rev-vdW-DF2, 0.19 eV (57%) in RPBE. An apparent activation energy of sticking is only a rough measure of the saddle's energy from the gas. RPBE has no dispersion term, so can put a state that dispersion binds, as it does a large adsorbed molecule, far too high. The methods' agreement is therefore also counted without it."], "members": [{"member": "GaAs, at two bonded surface atoms (bare Ga and bare As)", "r²SCAN+rVV10": -1.41, "HSE06-D3(BJ)": -1.64, "rev-vdW-DF2": -1.23, "RPBE": -0.29, "ωB97M-V": -1.4}, {"member": "GaSb, at two bonded surface atoms (bare Ga and bare Sb)", "note": "Its reaction energy is for the product in which TeC₂H₅ goes to the Ga atom and C₂H₅ to the Sb atom, and its other values are for a path on which TeC₂H₅ goes to the Sb atom and C₂H₅ to the Ga atom.", "r²SCAN+rVV10": -1.37, "HSE06-D3(BJ)": -1.64, "rev-vdW-DF2": -1.19, "RPBE": -0.3}, {"member": "InAs, at two bonded surface atoms (bare In and bare As)", "r²SCAN+rVV10": -1.37, "HSE06-D3(BJ)": -1.62, "rev-vdW-DF2": -1.2, "RPBE": -0.21, "ωB97M-V": -1.38}], "agreement": {"margin": 0.03, "all methods but RPBE": {"on_each_member's_sign": {"agree": 3, "disagree": 0}, "on_each_pair's_order": {"agree": 0, "disagree": 0, "too_close_to_tell": 3}}, "all methods": {"on_each_member's_sign": {"agree": 3, "disagree": 0}, "on_each_pair's_order": {"agree": 0, "disagree": 0, "too_close_to_tell": 3}}, "HSE06-D3(BJ) against r²SCAN+rVV10": {"on_each_member's_sign": {"agree": 3, "disagree": 0}, "on_each_pair's_order": {"agree": 0, "disagree": 0, "too_close_to_tell": 3}, "mean_difference": -0.25, "mean_absolute_difference_as_percent_of_the_mean_size": 18.1, "mean_absolute_difference_in_changes_between_members_as_percent_of_their_mean_size": null}, "rev-vdW-DF2 against r²SCAN+rVV10": {"on_each_member's_sign": {"agree": 3, "disagree": 0}, "on_each_pair's_order": {"agree": 1, "disagree": 0, "too_close_to_tell": 2}, "mean_difference": 0.177, "mean_absolute_difference_as_percent_of_the_mean_size": 12.8, "mean_absolute_difference_in_changes_between_members_as_percent_of_their_mean_size": null}, "ωB97M-V against r²SCAN+rVV10": {"on_each_member's_sign": {"agree": 2, "disagree": 0}, "on_each_pair's_order": {"agree": 0, "disagree": 0, "too_close_to_tell": 1}, "mean_difference": 0.0, "mean_absolute_difference_as_percent_of_the_mean_size": 0.7, "mean_absolute_difference_in_changes_between_members_as_percent_of_their_mean_size": 50.0}, "RPBE against r²SCAN+rVV10": {"on_each_member's_sign": {"agree": 3, "disagree": 0}, "on_each_pair's_order": {"agree": 1, "disagree": 0, "too_close_to_tell": 2}, "mean_difference": 1.12, "mean_absolute_difference_as_percent_of_the_mean_size": 80.7, "mean_absolute_difference_in_changes_between_members_as_percent_of_their_mean_size": null}}}, {"quantity": "the reaction energy, in eV", "methods_and_checks": ["Plane-wave PAW DFT on slabs in the DFT code, with no zero-point terms. A learned potential proposed the structures, r²SCAN+rVV10 converged them, and any other method is a single point on those. This sort of step missed our check against measurements. Against 3 measured activation energies of hydrides' and HCl's sticking on Si(001) and Ge(001), with zero-point terms added and the lowest of our mechanisms for each, r²SCAN+rVV10 was off by 0.33 eV on average (98% of their mean size), and too low in each. On the same structures the error was 0.26 eV (77%) in HSE06-D3(BJ), 0.21 eV (62%) in rev-vdW-DF2, 0.19 eV (57%) in RPBE. An apparent activation energy of sticking is only a rough measure of the saddle's energy from the gas. RPBE has no dispersion term, so can put a state that dispersion binds, as it does a large adsorbed molecule, far too high. The methods' agreement is therefore also counted without it."], "members": [{"member": "GaAs, at two bonded surface atoms (bare Ga and bare As)", "r²SCAN+rVV10": -1.63, "HSE06-D3(BJ)": -1.95, "rev-vdW-DF2": -1.42, "RPBE": -0.34, "ωB97M-V": -1.7}, {"member": "GaSb, at two bonded surface atoms (bare Ga and bare Sb)", "note": "Its reaction energy is for the product in which TeC₂H₅ goes to the Ga atom and C₂H₅ to the Sb atom, and its other values are for a path on which TeC₂H₅ goes to the Sb atom and C₂H₅ to the Ga atom.", "r²SCAN+rVV10": -1.49, "HSE06-D3(BJ)": -1.83, "rev-vdW-DF2": -1.28, "RPBE": -0.27}, {"member": "InAs, at two bonded surface atoms (bare In and bare As)", "r²SCAN+rVV10": -1.53, "HSE06-D3(BJ)": -1.85, "rev-vdW-DF2": -1.33, "RPBE": -0.31, "ωB97M-V": -1.62}], "agreement": {"margin": 0.03, "all methods but RPBE": {"on_each_member's_sign": {"agree": 3, "disagree": 0}, "on_each_pair's_order": {"agree": 2, "disagree": 0, "too_close_to_tell": 1}}, "all methods": {"on_each_member's_sign": {"agree": 3, "disagree": 0}, "on_each_pair's_order": {"agree": 1, "disagree": 0, "too_close_to_tell": 2}}, "HSE06-D3(BJ) against r²SCAN+rVV10": {"on_each_member's_sign": {"agree": 3, "disagree": 0}, "on_each_pair's_order": {"agree": 2, "disagree": 0, "too_close_to_tell": 1}, "mean_difference": -0.327, "mean_absolute_difference_as_percent_of_the_mean_size": 21.1, "mean_absolute_difference_in_changes_between_members_as_percent_of_their_mean_size": 14.3}, "rev-vdW-DF2 against r²SCAN+rVV10": {"on_each_member's_sign": {"agree": 3, "disagree": 0}, "on_each_pair's_order": {"agree": 3, "disagree": 0}, "mean_difference": 0.207, "mean_absolute_difference_as_percent_of_the_mean_size": 13.3, "mean_absolute_difference_in_changes_between_members_as_percent_of_their_mean_size": 7.1}, "ωB97M-V against r²SCAN+rVV10": {"on_each_member's_sign": {"agree": 2, "disagree": 0}, "on_each_pair's_order": {"agree": 1, "disagree": 0}, "mean_difference": -0.08, "mean_absolute_difference_as_percent_of_the_mean_size": 5.1, "mean_absolute_difference_in_changes_between_members_as_percent_of_their_mean_size": 20.0}, "RPBE against r²SCAN+rVV10": {"on_each_member's_sign": {"agree": 3, "disagree": 0}, "on_each_pair's_order": {"agree": 2, "disagree": 0, "too_close_to_tell": 1}, "mean_difference": 1.24, "mean_absolute_difference_as_percent_of_the_mean_size": 80.2, "mean_absolute_difference_in_changes_between_members_as_percent_of_their_mean_size": 50.0}}}]}